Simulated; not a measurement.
{"formula": "KLaP4O12", "space_group": "P2_1", "property": "refractive index and optical absorption", "method": {"name": "r²SCAN by independent particles, moved to HSE06's gap, without excitons, local fields, phonons or spin–orbit coupling", "program": "dft", "known_error": "In our tests on 54 crystals with direct gaps over 1.2 eV, it missed the refractive index measured below the gap by 3% on average, while Abbe numbers were about a quarter too high, and absorption near the edge was often only half the measured."}, "notes": ["r²SCAN misplaces the f levels of La, so the transitions from or to them are unreliable.", "The onsets share the error of HSE06's gap. In our tests on 19 crystals other than halides to which it gave over 6 eV, HSE06 missed the measured gap, mostly an edge of absorption, by 0.65 eV on average, and was usually too narrow.", "Coordinates of k are in the reciprocal axes of the conventional cell.", "The remaining notes are on the crystal's structure and ground state.", "The gap in r²SCAN is typically 20 to 30% too narrow, by our tests."], "caution": "Some of these results are doubtful; see the notes after them.", "values": {"refractive_index_at_long_wavelengths": 1.58, "electronic_permittivity": 2.5, "refractive_index_at_589_nm": 1.59, "birefringence_at_long_wavelengths": 0.009, "birefringence_at_589_nm": 0.01, "abbe_number": 80, "onset_of_direct_absorption_at_1_per_μm_eV": 7.47, "onset_above_band_gap_eV": 0.06, "onset_of_direct_absorption_at_10_per_μm_eV": 8.31, "direct_absorption_at_589_nm_per_μm": 0, "efficiency_of_an_ideal_solar_cell_0.5_μm_thick_by_direct_absorption_percent": 0.0}, "structure": {"cell": {"a": 7.335, "b": 8.585, "c": 8.104, "beta": 92.06}, "sites": [["K", "2a", 0.2298, 0.0104, 0.2798], ["La", "2a", 0.2661, 0.693, 0.758], ["P", "2a", 0.0674, 0.0705, 0.899], ["P", "2a", 0.1236, 0.4397, 0.3954], ["P", "2a", 0.3969, 0.2686, 0.8922], ["P", "2a", 0.4979, 0.0457, 0.6195], ["O", "2a", 0.0413, 0.2869, 0.3491], ["O", "2a", 0.0468, 0.5727, 0.2724], ["O", "2a", 0.0582, 0.6045, 0.9649], ["O", "2a", 0.1091, 0.4982, 0.5672], ["O", "2a", 0.1855, 0.9311, 0.9248], ["O", "2a", 0.1873, 0.2224, 0.8641], ["O", "2a", 0.3326, 0.4323, 0.3467], ["O", "2a", 0.3299, 0.9481, 0.6113], ["O", "2a", 0.4186, 0.4266, 0.8206], ["O", "2a", 0.4556, 0.2387, 0.0676], ["O", "2a", 0.4708, 0.6475, 0.5258], ["O", "2a", 0.491, 0.6456, 0.2144]], "relaxed_in": "r²SCAN", "starting_structure": "a calculated one from the Materials Project"}, "ground_state": {"method": "r²SCAN", "program": "dft", "energy_above_hull_meV_per_atom": 0, "magnetic_order": "none"}, "notes_on_the_results": {"notes": ["Every transition is moved up by 1.52 eV, which makes the least direct gap 7.43 eV, as in HSE06. That is also its band gap, to within 0.02 eV.", "The transition across r²SCAN's least direct gap, at the zone-boundary point k = (0.5, 0, −0.5), is weak: its Kane energy 2|p|²/m is 0.03 eV, as a mean over polarisations. Several states lie at each end, and the Kane energy is summed over those at one end. The first transition at that point whose mean Kane energy is 1 eV or more lies 2.68 eV higher.", "The polarisations' onsets lie close together: their spread, from where one reaches 1 per μm to where all do, is 0.07 eV.", "Up to 14 eV, the mean ε₂, smoothed, has a peak of 2.9 at 11.1 eV.", "Spin–orbit coupling, which is left out, narrows the band gap by 0.09 eV, and may move the onsets by as much."]}, "run_times": {"this_property": ["HSE06 single point with band energies (36 atoms, 12 k-points, bands at 6 k-points): 55 s on 16 vCPUs (AMD EPYC).", "r²SCAN single point with independent-particle optics, 2 runs (36 atoms, 36 k-points): 32 s (1 k-point for the optics, 99 empty bands) and 8.6 min (140 empty bands) on 16 vCPUs (AMD EPYC).", "Together these used 2.7 vCPU-hours."]}}